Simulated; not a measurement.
{"title": "On HfF₄(100) with one added HfF₄ unit, one Hf atom takes 3 Me₂amd in exchange for the surface's halide", "sort": "ligand exchange", "process": "A model of a step in thermal atomic layer etching. Materials and reagents are varied systematically, so this pair needn't be a known or workable etch.", "surface": "HfF₄(100) with one added HfF₄ unit. The reacting atom is the added Hf. As prepared it has 6 F as neighbours, of which 2 F are terminal. But the starting surface here is a rebuilt form that a search found, 0.09 eV below the prepared one in r²SCAN+rVV10, in which the Hf atom has 6 F as neighbours.", "notation": "Each energy is that of its equation's right side less the left, so it's negative where energy is released. What isn't in square brackets is a gas. Me₂amd is N,N'-dimethylacetamidinate.", "series": [{"series": "On fluorides and fluorinated surfaces, a metal atom takes 3 Me₂amd in exchange for the surface's halide", "what_changes": "the surface", "here": "HfF₄(100) with one added HfF₄ unit"}, {"series": "On surfaces of HfF₄, a metal atom takes 3 Me₂amd in exchange for the surface's halide", "what_changes": "the face or the site", "here": "HfF₄(100) with one added HfF₄ unit"}, {"series": "On HfF₄(100) with one added HfF₄ unit, one Hf atom takes 3 of an anionic ligand in exchange for the surface's halide", "what_changes": "the ligand", "here": "Me₂amd"}, {"series": "On HfF₄(100) with one added HfF₄ unit, one Hf atom takes one Me₂amd after another", "what_changes": "their number", "here": 3}], "method": {"slab": "The slab was cut from the crystal, at r²SCAN+rVV10's lattice, as a stoichiometric and nonpolar one whose ending the learned potential PET-MAD chose. Both its sides were relaxed in r²SCAN+rVV10 before its lowest atoms were held. One formula unit was then put on top, in the lowest place that the potential found, as a model of a rough surface. A search with that potential then led to a lower form of its top, which DFT confirmed and relaxed. For this record DFT relaxed all but the 54 held atoms of the slab's 165 (Hf₃₃F₁₃₂), in a periodic cell of 12.51 by 12.51 Å at 104° (1.52 nm²) that is 35 Å high.", "dft": "Plane-wave PAW DFT in our DFT code, with a cutoff of 570 eV (around which the plane waves fade out), the Γ point alone, Gaussian smearing of 0.02 eV and a dipole correction. Each gas is one molecule in a box, at the same cutoff. Structures were converged on r²SCAN+rVV10's own forces, to 0.03 eV/Å unless a doubt says otherwise, by our optimiser, in which a learned potential only chooses the next point. Each energy is then a single point with a search for lower electronic states, magnetic ones included. The values in HSE06-D3(BJ), rev-vdW-DF2, RPBE and ωB97M-V are such single points on r²SCAN+rVV10's structures, and not those methods' own minima or saddles. RPBE has no dispersion term, so can put a state that dispersion binds, as it does a large adsorbed molecule, far too high.", "search": "Each changed surface was searched with the potential PET-MAD-S 1.6, learned from r²SCAN without spin, with D3(BJ) added, in 432 to 480 relaxations from random starts, short hot dynamics, ligands placed anew and hops of anions. Only forms in which every ligand is whole and bonded to the reacting atom, and no other metal atom has moved by over 1.6 Å, were counted. Those counts include a deeper search, from new starts and with more moves of anions, for the surface with 2 Me₂amd on its Hf atom and 2 F fewer, the surface with 3 Me₂amd on its Hf atom and 3 F fewer and the surface without its Hf atom and 4 F. The vacancy was also searched without the limit on moves, which gained 0.1 eV at most. More starts were then made from these states' forms and their relatives' (with other ligands, or more or fewer, on this slab or a like one), and most were first relaxed and ranked with a second learned potential. Such a start led DFT to the given form of [the starting surface], [the surface with 2 Me₂amd on its Hf atom and 2 F fewer] and [the surface with 3 Me₂amd on its Hf atom and 3 F fewer]. This record's counts and times leave out that ranking, and the starts that weren't kept. Molecules' shapes and spins were searched with the learned potential OrbMol-v2. DFT relaxed the lowest one or few of each, and its own lowest is given. A lower form may exist.", "crystal": "The bulk crystal is HfF₄ in the space group C2/c, relaxed in r²SCAN+rVV10, with a 3×3×4 mesh of k-points."}, "known_errors": ["This sort missed our check against the temperatures at which chlorosilanes and TiCl₄ begin to etch fluoride powders, which tests only an order. Over 17 cases, the energy of an atom's whole removal from one flat face in r²SCAN+rVV10 put 28 of 38 like pairs (74%) in the measured order, where the mark was 75% and chance gives 50%. Those cases rest on seven slabs, and no other ligand or sort of surface was tested.", "A search with twice the effort and another seed led DFT to a form of one of the changed surfaces over 0.1 eV lower in 11 of 46 repeated cases (by up to 1.33 eV). Those repeats were made without any deeper search. On halides, slabs with 1.5 to 2.1 times the atoms changed 12 cases' energies by 0.076 eV on average (2.1% of their mean size), and by at most 0.22. VASP, on the same structures and where it found the same total moments, changed 26 cases' energies by 0.035 eV on average (1.3% of their mean size), and by at most 0.18. A finer k-mesh changed 24 cases' energies by 0.007 eV on average (0.2% of their mean size), and by at most 0.08.", "With two or more ligands on the atom, one search alone can miss a far lower form. ", "Molecules and crystals passed our check of the changes between like cases, against measured or tabulated enthalpies, which include the vibrations that these energies lack. r²SCAN+rVV10's mean errors, with their shares of the enthalpies' mean size, were 0.17 eV (5%) for 19 sublimations of halides, 0.10 eV (9%) for 13 gaseous dimers and adducts, 0.31 eV (33%) for 9 gas reactions that each exchange two to four F for Cl (half of it from InF₃ alone) and 0.33 eV (35%) for 4 reactions that form gaseous acetylacetonates. In the first two groups its values mostly lie above the enthalpies. On r²SCAN+rVV10's structures the four shares were 4, 8, 50 and 52% in HSE06-D3(BJ); 11, 10, 39 and 46% in rev-vdW-DF2; 43, 42, 41 and 53% in RPBE; 4, 5, 35 and 24% in ωB97M-V.", "Energies are electronic ones, extrapolated to no smearing, with no zero-point, thermal or entropy terms and no spin–orbit coupling. They hold for this slab and coverage, and the slab's size wasn't varied for this case.", "These are differences between minima. No barrier was calculated, nor any decomposition of the ligands, and each gas is the one written molecule, though some would condense or form larger ones."], "values": [{"quantity": "energy to take up the last ligand from its acid", "definition": "[the surface with 2 Me₂amd on its Hf atom and 2 F fewer] + H(Me₂amd) → [the surface with 3 Me₂amd on its Hf atom and 3 F fewer] + HF", "eV": {"r²SCAN+rVV10": 0.34, "HSE06-D3(BJ)": 0.29, "rev-vdW-DF2": 0.39, "RPBE": 1.34, "ωB97M-V": 0.2}, "agreement": "The 4 methods with dispersion agree on the sign, and span 0.19 eV, or 56% of r²SCAN+rVV10's value. RPBE, without dispersion, has the same sign as r²SCAN+rVV10."}, {"quantity": "energy for the atom to leave with its ligands", "definition": "[the surface with 3 Me₂amd on its Hf atom and 3 F fewer] → [the surface without its Hf atom and 4 F] + HfF(Me₂amd)₃", "eV": {"r²SCAN+rVV10": 3.83, "HSE06-D3(BJ)": 3.58, "rev-vdW-DF2": 3.03, "RPBE": 0.15, "ωB97M-V": 4.0}, "agreement": "The 4 methods with dispersion agree on the sign, and span 0.97 eV, or 25% of r²SCAN+rVV10's value. RPBE, without dispersion, has the same sign as r²SCAN+rVV10."}, {"quantity": "energy for the atom to leave as its plain halide", "definition": "[the starting surface] → [the surface without its Hf atom and 4 F] + HfF₄", "eV": {"r²SCAN+rVV10": 2.21, "HSE06-D3(BJ)": 1.61, "rev-vdW-DF2": 1.27, "RPBE": -0.78, "ωB97M-V": 2.27}, "agreement": "The 4 methods with dispersion agree on the sign, and span 1.00 eV, or 45% of r²SCAN+rVV10's value. RPBE, without dispersion, has the opposite sign to r²SCAN+rVV10."}, {"quantity": "energy of the whole removal from this site", "definition": "[the starting surface] + 3 H(Me₂amd) → [the surface without its Hf atom and 4 F] + HfF(Me₂amd)₃ + 3 HF", "eV": {"r²SCAN+rVV10": 3.45, "HSE06-D3(BJ)": 2.73, "rev-vdW-DF2": 2.58, "RPBE": 1.6, "ωB97M-V": 3.35}, "agreement": "The 4 methods with dispersion agree on the sign, and span 0.87 eV, or 25% of r²SCAN+rVV10's value. RPBE, without dispersion, has the same sign as r²SCAN+rVV10."}, {"quantity": "energy of the whole removal from the bulk crystal", "definition": "[one Hf atom's share of the bulk crystal] + 3 H(Me₂amd) → HfF(Me₂amd)₃ + 3 HF", "eV": {"r²SCAN+rVV10": 3.97, "HSE06-D3(BJ)": 3.51, "rev-vdW-DF2": 3.29, "RPBE": 2.87, "ωB97M-V": 3.86}, "agreement": "The 4 methods with dispersion agree on the sign, and span 0.68 eV, or 17% of r²SCAN+rVV10's value. RPBE, without dispersion, has the same sign as r²SCAN+rVV10."}], "notes": ["HSE06-D3(BJ), rev-vdW-DF2 and above all RPBE put the prepared surface below the rebuilt one, which shifts their values wherever only one side is rebuilt.", "With 3 Me₂amd, the Hf atom has moved 2.3 Å from its place in the rebuilt surface, and is already partly removed."], "states": {"about": "All of these are r²SCAN+rVV10's, unless a key names another method. An atom's number is its place in the cell, and a bonded neighbour is any atom within about 1.3 times the sum of the covalent radii. A slab's gap and edges are those of the whole thin slab at its k-points, surface states and underside included, so they aren't the material's own. Where a molecule has no bound empty level, its LUMO is a state of its box. The dipole is the whole cell's, and is positive where its positive end is on top. Numbers differ from state to state. Positions are those of the reacting atom, its ligands and their bonded neighbours, or of the atoms around a vacancy, with the vacuum along +z.", "each": [{"state": "the starting surface", "formula": "Hf₃₃F₁₃₂", "other_starts_relaxed_by_dft_lie_higher_by_eV": [0.09], "bonded_neighbours_Å": {"Hf161": "F165 1.88, F150 1.98, F163 2.03, F162 2.05, F144 2.06, F164 2.07"}, "bonds_that_tie_it_to_the_surface_Å": {"Hf161": [1.98, 2.03, 2.05, 2.06, 2.07]}, "bader_charges_e": {"Hf161": 2.91}, "gap_eV": {"r²SCAN+rVV10": 5.83, "HSE06-D3(BJ)": 7.43}, "band_edges_from_the_vacuum_eV": {"r²SCAN+rVV10": {"highest_filled": -10.15, "lowest_empty": -4.32}, "HSE06-D3(BJ)": {"highest_filled": -11.32, "lowest_empty": -3.89}}, "dipole_e_Å": 0.37, "positions_Å": "F144 2.66 -0.51 17.29; F150 2.11 -2.61 18.68; Hf161 2.89 -0.89 19.29; F162 3.44 1.08 19.09; F163 0.98 -0.21 19.30; F164 4.79 -1.47 18.71; F165 3.14 -1.11 21.14"}, {"state": "the surface with 2 Me₂amd on its Hf atom and 2 F fewer", "formula": "Hf₃₃C₈H₁₈N₄F₁₃₀", "other_starts_relaxed_by_dft_lie_higher_by_eV": [0.2, 0.35, 0.36, 0.69], "bonded_neighbours_Å": {"Hf160": "F161 1.91, F144 2.14, F162 2.17, N168 2.14, N164 2.16, N179 2.30, N183 2.36, C166 2.60, C181 2.69"}, "bonds_that_tie_it_to_the_surface_Å": {"Hf160": [2.14, 2.17]}, "ligands'_bonds_to_metal_atoms_Å": ["Me₂amd: N164–Hf160 2.16, C166–Hf160 2.60, N168–Hf160 2.14", "Me₂amd: N179–Hf160 2.30, C181–Hf160 2.69, N183–Hf24 2.25, N183–Hf160 2.36"], "rise_from_its_starting_place_Å": 1.32, "bader_charges_e": {"Hf160": 2.69, "N164": -1.34, "N168": -1.36, "N179": -1.33, "N183": -1.33, "sum over the ligands": -0.93}, "gap_eV": {"r²SCAN+rVV10": 2.44, "HSE06-D3(BJ)": 3.45}, "dipole_e_Å": 1.39}, {"state": "the surface with 3 Me₂amd on its Hf atom and 3 F fewer", "formula": "Hf₃₃C₁₂H₂₇N₆F₁₂₉", "other_starts_relaxed_by_dft_lie_higher_by_eV": [0.22, 0.59, 0.98, 1.01, 1.18, 1.2, 1.36], "bonded_neighbours_Å": {"Hf160": "N167 2.12, N193 2.20, N163 2.22, N197 2.24, N182 2.36, N178 2.48, F144 2.15, F161 2.18, C165 2.61, C195 2.63, C180 2.69"}, "bonds_that_tie_it_to_the_surface_Å": {"Hf160": [2.15, 2.18]}, "ligands'_bonds_to_metal_atoms_Å": ["Me₂amd: N163–Hf160 2.22, C165–Hf160 2.61, N167–Hf160 2.12", "Me₂amd: N178–Hf24 2.52, N178–Hf160 2.48, C180–Hf160 2.69, N182–Hf24 2.30, N182–Hf160 2.36", "Me₂amd: N193–Hf160 2.20, C195–Hf160 2.63, N197–Hf160 2.24"], "rise_from_its_starting_place_Å": 1.46, "bader_charges_e": {"Hf160": 2.63, "N163": -1.35, "N167": -1.34, "N178": -1.32, "N182": -1.35, "N193": -1.32, "N197": -1.33, "sum over the ligands": -1.52}, "gap_eV": {"r²SCAN+rVV10": 2.49, "HSE06-D3(BJ)": 3.51}, "band_edges_from_the_vacuum_eV": {"r²SCAN+rVV10": {"highest_filled": -4.56, "lowest_empty": -2.07}, "HSE06-D3(BJ)": {"highest_filled": -5.12, "lowest_empty": -1.61}}, "dipole_e_Å": 2.28, "positions_Å": "Hf24 2.95 2.56 17.93; F144 3.08 0.66 18.71; Hf160 2.42 0.79 20.75; F161 0.71 0.28 19.50; N163 4.24 -0.42 21.16; C164 5.68 -0.40 21.16; C165 3.52 -1.52 21.27; C166 4.09 -2.90 21.38; N167 2.20 -1.26 21.25; C168 1.16 -2.26 21.33; H169 6.07 0.04 20.24; H170 6.06 0.19 22.00; H171 6.10 -1.41 21.22; H172 4.73 -2.97 22.27; H173 4.71 -3.12 20.51; H174 3.30 -3.64 21.44; H175 0.21 -1.78 21.13; H176 1.28 -3.06 20.61; H177 1.11 -2.70 22.34; N178 3.97 2.66 20.24; C179 5.28 2.99 20.80; C180 2.94 3.42 20.54; C181 2.92 4.62 21.41; N182 1.84 2.93 19.92; C183 0.55 3.59 20.07; H184 5.95 2.16 20.65; H185 5.70 3.86 20.29; H186 5.19 3.21 21.87; H187 3.92 5.02 21.57; H188 2.31 5.40 20.96; H189 2.48 4.35 22.37; H190 0.49 4.49 19.45; H191 -0.24 2.91 19.77; H192 0.37 3.86 21.11; N193 2.73 1.50 22.81; C194 3.78 1.40 23.80; C195 1.45 1.30 23.14; C196 0.97 1.10 24.55; N197 0.67 1.23 22.08; C198 -0.74 0.90 22.19; H199 3.76 2.25 24.50; H200 3.73 0.47 24.38; H201 4.74 1.42 23.29; H202 1.63 1.59 25.26; H203 0.96 0.03 24.78; H204 -0.05 1.47 24.67; H205 -1.30 1.72 22.64; H206 -1.15 0.74 21.20; H207 -0.92 0.00 22.78"}, {"state": "H(Me₂amd)", "formula": "C₄H₁₀N₂", "other_starts_relaxed_by_dft_lie_higher_by_eV": [0.05], "bonded_neighbours_Å": {"H1": "N2 1.00"}, "bader_charges_e": {"H1": 0.39, "N6": -1.24}}, {"state": "HF", "formula": "HF", "bonded_neighbours_Å": {"H1": "F2 0.92"}, "bader_charges_e": {"H1": 0.72, "F2": -0.72}}, {"state": "the surface without its Hf atom and 4 F", "formula": "Hf₃₂F₁₂₈", "other_starts_relaxed_by_dft_lie_higher_by_eV": [0.29], "bonded_neighbours_Å": {"F144": "Hf24 1.88", "F149": "Hf32 1.87", "F160": "Hf29 1.87", "Hf24": "F144 1.88, F145 1.91, F123 2.11, F118 2.12, F132 2.16, F117 2.19, F133 2.23", "Hf25": "F143 1.87, F133 2.01, F119 2.02, F110 2.02, F124 2.04, F116 2.11", "Hf32": "F149 1.87, F111 2.06, F138 2.06, F135 2.07, F115 2.09, F140 2.13, F137 2.18", "Hf27": "8 F at 2.06 to 2.13"}, "gap_eV": {"r²SCAN+rVV10": 6.04, "HSE06-D3(BJ)": 7.61}, "dipole_e_Å": 0.0, "positions_Å": "Hf24 2.93 2.69 17.87; Hf25 -0.49 0.46 17.83; Hf27 2.47 -0.37 15.09; Hf32 2.19 -4.04 16.97; F144 3.65 1.93 19.43; F149 2.15 -3.84 18.83; F160 5.85 -2.02 18.85"}, {"state": "HfF(Me₂amd)₃", "formula": "HfC₁₂H₂₇N₆F", "other_starts_relaxed_by_dft_lie_higher_by_eV": [0.04], "bonded_neighbours_Å": {"Hf1": "F2 1.94, N7 2.21, N18 2.23, N37 2.24, N22 2.25, N33 2.26, N3 2.26, C20 2.64, C5 2.68, C35 2.70"}, "bader_charges_e": {"Hf1": 2.65, "F2": -0.74, "N3": -1.33, "N7": -1.33, "N18": -1.31, "N22": -1.33, "N33": -1.33, "N37": -1.33}, "homo_lumo_gap_eV": {"r²SCAN+rVV10": 3.85, "HSE06-D3(BJ)": 4.45}, "positions_Å": "Hf1 10.40 8.98 10.66; F2 11.34 7.30 10.55; N3 8.46 7.87 11.04; C4 7.44 7.20 10.29; C5 8.23 8.53 12.16; C6 6.91 8.57 12.87; N7 9.30 9.22 12.57; C8 9.25 10.08 13.72; H9 7.90 6.66 9.47; H10 6.70 7.89 9.87; H11 6.89 6.46 10.89; H12 7.05 8.54 13.95; H13 6.40 9.51 12.63; H14 6.26 7.75 12.57; H15 9.24 9.52 14.66; H16 8.38 10.75 13.72; H17 10.14 10.71 13.72; N18 12.05 9.86 11.87; C19 12.68 9.48 13.11; C20 12.78 10.12 10.79; C21 14.27 10.22 10.81; N22 12.04 10.19 9.70; C23 12.59 10.42 8.39; H24 11.92 9.13 13.81; H25 13.41 8.67 12.99; H26 13.20 10.32 13.59; H27 14.61 10.74 11.71; H28 14.66 10.73 9.93; H29 14.70 9.21 10.84; H30 13.20 9.58 8.03; H31 11.76 10.54 7.68; H32 13.19 11.33 8.34; N33 8.98 10.47 9.71; C34 8.14 11.60 10.00; C35 9.00 9.87 8.53; C36 8.22 10.33 7.33; N37 9.77 8.80 8.52; C38 9.99 8.01 7.34; H39 8.42 12.50 9.44; H40 7.08 11.41 9.81; H41 8.24 11.85 11.06; H42 7.42 9.62 7.10; H43 7.78 11.31 7.48; H44 8.87 10.36 6.45; H45 10.52 8.56 6.55; H46 9.05 7.63 6.90; H47 10.60 7.15 7.60"}, {"state": "HfF₄", "formula": "HfF₄", "bonded_neighbours_Å": {"Hf1": "F5 1.89, F2 1.89, F4 1.89, F3 1.89"}, "bader_charges_e": {"Hf1": 2.78, "F5": -0.69}}]}, "run_times": ["r²SCAN+rVV10 relaxation in our DFT code, with the learned potential PET-MAD choosing the steps, 19 runs (160 to 207 atoms): 95 to 677 s each on 16 vCPUs (AMD EPYC, AMD EPYC 9755, Intel Xeon).", "r²SCAN+rVV10 single point in our DFT code, with a search for lower electronic states, 19 runs (160 to 207 atoms): 240 to 1,127 s each on 16 vCPUs (AMD EPYC, AMD EPYC 9755, Intel Xeon, Intel Xeon 6975P-C).", "search for low forms with the learned potential PET-MAD and D3(BJ), 9 runs (160 to 207 atoms): 2,197 to 7,422 s each on 16 vCPUs (AMD EPYC, Intel Xeon).", "search for low forms with the learned potential PET-MAD and D3(BJ) (165 atoms): 3,298 s on 32 vCPUs (AMD EPYC).", "rev-vdW-DF2 single point in our DFT code, with a search for lower electronic states, 5 runs (160 to 207 atoms): 113 to 331 s each on 16 vCPUs (AMD EPYC, AMD EPYC 9755, Intel Xeon).", "RPBE single point in our DFT code, with a search for lower electronic states, 5 runs (160 to 207 atoms): 76 to 302 s each on 16 vCPUs (AMD EPYC, AMD EPYC 9755).", "HSE06-D3(BJ) single point in our DFT code, with a search for lower electronic states, 3 runs (165 to 207 atoms): 26 to 36 s each on one H100.", "ωB97M-V single point in our DFT code, with a search for lower electronic states, 3 runs (165 to 207 atoms): 86 to 106 s each on one H100.", "search for a molecule's low forms with the learned potential OrbMol-v2, 4 runs (2 to 47 atoms): 16 to 321 s each on 8 vCPUs (AMD EPYC, Intel Xeon).", "r²SCAN+rVV10 relaxation of a molecule in our DFT code, with the learned potential OrbMol-v2 choosing the steps, 6 runs (2 to 47 atoms): 12 to 255 s each on 16 vCPUs (AMD EPYC).", "r²SCAN+rVV10 single point of a molecule in our DFT code, with a search for lower electronic states, 4 runs (2 to 16 atoms): 32 to 57 s each on 8 vCPUs (AMD EPYC).", "rev-vdW-DF2 single point of a molecule in our DFT code, with a search for lower electronic states, 3 runs (2 to 16 atoms): 18 to 47 s each on 8 vCPUs (AMD EPYC).", "RPBE single point of a molecule in our DFT code, with a search for lower electronic states, 3 runs (2 to 16 atoms): 9 to 29 s each on 8 vCPUs (AMD EPYC).", "HSE06-D3(BJ) single point of a molecule in our DFT code, with a search for lower electronic states (16 atoms): 27 s on 16 vCPUs (AMD EPYC).", "ωB97M-V single point of a molecule in our DFT code, with a search for lower electronic states (16 atoms): 129 s on 16 vCPUs (AMD EPYC).", "HSE06-D3(BJ) single point of a molecule in our DFT code, with a search for lower electronic states (2 atoms): 19 s on 8 vCPUs (AMD EPYC).", "ωB97M-V single point of a molecule in our DFT code, with a search for lower electronic states (2 atoms): 66 s on 8 vCPUs (AMD EPYC).", "HSE06-D3(BJ) single point in our DFT code, with a search for lower electronic states, 2 runs (160 atoms): 26 to 27 s each on one H200.", "ωB97M-V single point in our DFT code, with a search for lower electronic states, 2 runs (160 atoms): 71 to 72 s each on one H200.", "r²SCAN+rVV10 single point of a molecule in our DFT code, with a search for lower electronic states, 2 runs (47 atoms): 164 to 172 s each on 16 vCPUs (AMD EPYC).", "rev-vdW-DF2 single point of a molecule in our DFT code, with a search for lower electronic states (47 atoms): 82 s on 16 vCPUs (AMD EPYC).", "RPBE single point of a molecule in our DFT code, with a search for lower electronic states (47 atoms): 61 s on 16 vCPUs (AMD EPYC).", "HSE06-D3(BJ) single point of a molecule in our DFT code, with a search for lower electronic states, 2 runs (5 to 47 atoms): 11 to 14 s each on one H200.", "ωB97M-V single point of a molecule in our DFT code, with a search for lower electronic states (47 atoms): 37 s on one H200.", "ωB97M-V single point of a molecule in our DFT code, with a search for lower electronic states (5 atoms): 17 s on one H100.", "r²SCAN+rVV10 single point of the bulk crystal in our DFT code, with a search for lower electronic states (30 atoms): 32 s on 16 vCPUs (AMD EPYC).", "rev-vdW-DF2 single point of the bulk crystal in our DFT code, with a search for lower electronic states (30 atoms): 13 s on 16 vCPUs (AMD EPYC).", "RPBE single point of the bulk crystal in our DFT code, with a search for lower electronic states (30 atoms): 12 s on 16 vCPUs (AMD EPYC).", "HSE06-D3(BJ) single point of the bulk crystal in our DFT code, with a search for lower electronic states (30 atoms): 26 s on one H200.", "ωB97M-V single point of the bulk crystal in our DFT code, with a search for lower electronic states (30 atoms): 43 s on one H200."]}